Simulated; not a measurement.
{"formula": "LiPd", "space_group": "Pm-3m", "property": "plasma frequency and Fermi velocity", "method": {"name": "r²SCAN", "program": "The DFT code and BoltzTraP2 26.3.1", "known_error": "In our tests on 28 metals, its plasma frequencies missed the measured ones by 13% in the median and were mostly too high, most of all in the magnets Fe and FeSn, at 1.7 and 2.6 times the measured."}, "notes": ["BoltzTraP2 interpolated the bands from 280 irreducible k-points. The sums over the Fermi surface are at 300 K, without spin–orbit coupling. The plasma frequency is Drude's, unscreened. All electrons are taken to have one mean free path λ, which isn't calculated. Correlations that make electrons heavier are left out.", "The remaining notes are on the crystal's structure and ground state.", "A real form can lie above another if it is made at high pressure or temperature. DFT can also misrank two forms, as r²SCAN puts rutile above anatase, and hcp Co above bcc."], "values": {"plasma_frequency_eV": 7.16, "rms_fermi_velocity_1e5_m_per_s": 9.55, "resistivity_times_mean_free_path_1e-16_ohm_m2": 10.3}, "structure": {"cell": {"a": 2.96}, "sites": [["Li", "1a", 0, 0, 0], ["Pd", "1b", 0.5, 0.5, 0.5]], "relaxed_in": "r²SCAN", "starting_structure": "a measured one from the Crystallography Open Database"}, "ground_state": {"method": "r²SCAN", "program": "dft", "energy_above_hull_meV_per_atom": 23, "magnetic_order": "none"}, "notes_on_the_results": {"notes": ["On their own k-mesh, these sums have 0.28 states per eV and atom at the Fermi level.", "The remaining notes are on the crystal's structure and ground state.", "The crystal lies 23 meV per atom above another structure of this formula, a measured one (COD 1540314) in space group P-6m2."]}, "run_times": {"this_property": ["r²SCAN single point with band energies, 3 runs (2 atoms, 13×13×13 k-mesh): from 6 s (bands at 110 k-points) to 7 s (bands at 280 k-points) on 4 vCPUs (AMD EPYC), summing to 19 s.", "BoltzTraP2, band interpolation and Boltzmann transport, 2 runs (2 atoms, 3 bands): 7 s (110 irreducible k-points) and 8 s (280 irreducible k-points) on 4 vCPUs (Intel Xeon).", "Together these used 2.3 vCPU-minutes."]}}